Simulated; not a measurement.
{"formula": "Na2LiInI6", "space_group": "R3", "property": "Bader charges", "method": {"name": "r²SCAN+rVV10, with Bader's analysis of the density", "program": "our DFT code", "known_error": "In our tests on over 100 crystals, our DFT code's and VASP's mean charges of an element differed by 0.01 e in the median, and by about 0.3 e at most, in perchlorates, where our DFT code's match a calculation with all the electrons."}, "notes": ["A Bader charge is not an oxidation state: in a salt it's usually smaller, and in an alloy it also counts how the atoms share the space.", "Our own script averages the atoms' charges, and gives any maximum of the density on a bond between two like atoms of a non-metal or metalloid to those atoms.", "The values leave out spin–orbit coupling.", "The remaining notes are on the crystal's structure and ground state.", "The gap of a halide in r²SCAN+rVV10 is typically 25 to 35% too narrow, by our tests.", "With spin–orbit coupling a gap in r²SCAN+rVV10 is usually too narrow, so it needn't be nearer the real one than the gap without."], "structure": {"cell": {"a": 7.503, "c": 21.883}, "sites": [["Na", "3a", 0, 0, 0], ["Na", "3a", 0, 0, 0.5004], ["Li", "3a", 0, 0, 0.6672], ["In", "3a", 0, 0, 0.3264], ["I", "9b", 0.0119, 0.3459, 0.9173], ["I", "9b", 0.007, 0.648, 0.0736]], "relaxed_in": "r²SCAN+rVV10", "starting_structure": "a calculated one from the Alexandria database"}, "values": {"mean_charges_e": {"Na": 0.86, "Li": 0.91, "In": 1.24, "I": -0.64}, "mean_basin_volumes_Å3": {"Na": 9.7, "Li": 4.3, "In": 17.8, "I": 51.6}}, "ground_state": {"method": "r²SCAN+rVV10", "program": "our DFT code", "energy_above_hull_meV_per_atom": 19, "magnetic_order": "none"}, "run_times": {"this_property": ["Our DFT code, r²SCAN+rVV10 single point with Bader charges (10 atoms, 100 k-points): 59 s on 4 vCPUs (Intel Xeon)."]}}